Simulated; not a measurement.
{"formula": "Mg4ZnIn5", "space_group": "P-1", "property": "plasma frequency and Fermi velocity", "method": {"name": "r²SCAN", "program": "The DFT code and BoltzTraP2 26.3.1", "known_error": "In our tests on 28 metals, its plasma frequencies missed the measured ones by 13% in the median and were mostly too high, most of all in the magnets Fe and FeSn, at 1.7 and 2.6 times the measured."}, "notes": ["The sums over the Fermi surface are at 300 K, without spin–orbit coupling. The plasma frequency is Drude's, unscreened. All electrons are taken to have one mean free path λ, which isn't calculated. Correlations that make electrons heavier are left out."], "caution": "Some of these results are doubtful; see the notes after them.", "structure": {"cell": {"a": 5.492, "b": 6.234, "c": 7.094, "alpha": 76.66, "beta": 75.18, "gamma": 74.18}, "sites": [["Mg", "2i", 0.2011, 0.2996, 0.6062], ["Mg", "2i", 0.3964, 0.1075, 0.1909], ["Zn", "1a", 0, 0, 0], ["In", "1c", 0, 0.5, 0], ["In", "2i", 0.2029, 0.8121, 0.608], ["In", "2i", 0.3836, 0.615, 0.2056]], "relaxed_in": "r²SCAN", "starting_structure": "a calculated one from the Alexandria database"}, "values": {"plasma_frequency_eV": 7.52, "rms_fermi_velocity_1e5_m_per_s": 11.7, "resistivity_times_mean_free_path_1e-16_ohm_m2": 10.7, "lowest_plasma_frequency_eV": 7.08, "highest_plasma_frequency_eV": 7.79, "resistivity_times_mean_free_path_along_best_axis_1e-16_ohm_m2": 10.2, "resistivity_times_mean_free_path_along_worst_axis_1e-16_ohm_m2": 11.8}, "ground_state": {"method": "r²SCAN", "program": "dft", "energy_above_hull_meV_per_atom": 50, "magnetic_order": "none"}, "notes_on_the_results": {"notes": ["The plasma frequency is 7.79 eV at 19° from [01−1], 7.67 at 22° from [1−1−1] and 7.08 at 17° from a, with a root mean square of 7.52. On their own k-mesh, these sums have 0.35 states per eV and atom at the Fermi level.", "The resistivity times λ is 11.8 × 10⁻¹⁶ Ω m² at 17° from a and 10.2 across that direction, with a harmonic mean of 10.7.", "These figures aren't quite converged: between the two densest k-meshes that were used, the lowest, the middle and the highest plasma frequency differ by 0.19, 0.25 and 0.29 eV, and their root mean square by 3%.", "A check of the slopes at some points suggests that the interpolation makes the plasma frequency about 4% too low."]}, "run_times": {"this_property": ["r²SCAN single point with band energies, 14 runs (10 atoms, 210 k-points): from 15 s (bands at 170 k-points) to 55 s (bands at 2,236 k-points) on 16 vCPUs (AMD EPYC), summing to 7.9 min.", "BoltzTraP2, band interpolation and Boltzmann transport, 3 runs (10 atoms, 6 bands): from 12 s (170 irreducible k-points) to 21 s (1,288 irreducible k-points) on 4 vCPUs (Intel Xeon), summing to 50 s.", "BoltzTraP2, band interpolation and Boltzmann transport, 2 runs (10 atoms, 6 bands): 31 s (3,801 irreducible k-points) and 5.5 min (11,179 irreducible k-points) on 32 vCPUs (AMD EPYC).", "Together these used 5.3 vCPU-hours."]}}